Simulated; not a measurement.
{"step": "cyclo[C(CHC)CH(O)CHCHCHCH]* → cyclo[C(CHC)CH(O)CHCCHCH]* + H*", "face": "Ru(10-11)", "about": "Part of a network of reactions for the thermal atomic layer deposition of Ru on itself. The slab was cut from the crystal at rev-vdW-DF2's lattice (a = 2.711, c = 4.276 Å), and is 6.5 Å thick, with its lowest 50% of atoms held. In rev-vdW-DF2 its surface energy is 10% above that of the lowest face that was tried, (0001). In rev-vdW-DF2's tests of this slab with Cl, CO and an adatom, a finer k-mesh than the energies' moved an energy of adsorption by up to 0.02 eV (1.0%), a wider cell (where the site was the same) by 0.008 eV (0.4%), and more held layers by 0.09 eV (4.8%), where the percentages are of those energies' mean size.", "method": "Plane-wave PAW DFT in our DFT code. rev-vdW-DF2 made the structures and vibrations, from starts that learned potentials proposed, and r²SCAN+rVV10, optB88-vdW and RPBE are single points on those structures. optB88-vdW is close kin to rev-vdW-DF2, so their agreement shows little, and RPBE has no dispersion, so it binds large fragments too weakly. A star marks what is adsorbed. Each fragment is alone in its cell on a clean face, where a film that grows is crowded and rough. Energies are electronic, with no zero-point energy unless they say so. The slab is Ru56, with its lowest 28 atoms held, in a cell of 0.93 nm² by 22.5 Å, with a dipole correction. Its k-mesh is 2×2 shifted for structures and 3×3 for energies, which are extrapolated from a Gaussian smearing of 0.2 eV. Each energy had a search for lower electronic states. rev-vdW-DF2's also tested for a magnet, and the other methods have spin only where it found one. Wavenumbers are with the slab held still, so by the reduced mass the stretch of a bond to one of its atoms is too low, by up to about half where that atom is much the lighter. Reactants and products are each at their lowest found, and apart, from runs that aren't among those timed here. Atoms count as bonded within 1.22 times the sum of their covalent radii plus 0.1 Å, and hollows of different stacking aren't told apart.", "search": "The learned potential PET-MAD began 18 scans and 40 guesses with the bonds half made, and refined the lowest, which it also tried at 24 other places. Another learned potential climbed from 32 copies of the lowest tops. DFT tried 2 of the lowest paths, and a lower one may exist. Moves between sites and conformers are taken to be faster than the step. One calculator jumped between all these structures, which is the likely cause of any warning on its trajectory's energy.", "known_errors": ["Against 15 barriers of small molecules on Ru, Rh, Ir and NiAl, derived from measurements (three are those of functionals that match molecular beams, one of them RPBE), the mean absolute error was 0.41 eV (46% of the mean size) in rev-vdW-DF2, 0.50 (55%) in r²SCAN+rVV10, 0.35 (39%) in optB88-vdW and 0.16 (18%) in RPBE. On average rev-vdW-DF2 put the 7 from the gas 0.56 eV (77%) too low, the 5 splittings on the surface 0.29 eV (31%) too low and the 3 recombinations 0.28 eV (22%) too high. In rev-vdW-DF2, 29 differences between them of over 0.2 eV (0.87 on average) were 58% off, and 86% had the right sign. So rev-vdW-DF2 missed our pass mark (0.2 eV and 25%, with differences under 50% off and 85% right in sign). RPBE met it. Trends between faces are barely tested. No measured case had a halogen, a precursor or a large ligand, or was on Mo or a silicide.", "A random 162 steps were searched again on PET-MAD alone, about three times as hard and from another seed. In rev-vdW-DF2 its top was over 0.1 eV lower (about 14% of a typical barrier) in 24, and that much higher in 11. Only 10 of the lower ones were converged saddles that lead to the products, and those were at most 0.5 eV lower.", "As a test of the program alone, VASP made r²SCAN+rVV10 single points on the same structures for 1099 steps of smaller fragments without spin. Its barriers differed from our DFT code's by a mean 0.004 eV (0.6% of their mean size), and by at most 0.03."], "outcome": "The top is a saddle that was converged on DFT's forces, with a negative curvature along its mode. DFT relaxations from its two sides gave the structures before and after it. Those could stop at 0.05 eV/Å, so either may be a shelf and no true minimum.", "top_above_the_reactants_eV": {"rev-vdW-DF2": 0.63, "r²SCAN+rVV10": 0.68, "optB88-vdW": 0.71, "RPBE": 0.62, "range": "0.09 eV, 14% of their mean size (0.08 eV without RPBE)"}, "reaction_energy_eV": {"rev-vdW-DF2": -0.06, "r²SCAN+rVV10": -0.09, "optB88-vdW": 0.03, "RPBE": -0.07, "range": "0.12 eV, of values near zero (0.12 eV without RPBE)", "signs": "too near zero to tell"}, "rates": {"about": "By transition-state theory, at kT/h over the highest in free energy of the top and the two sides, with no tunnelling, diffusion or count of equivalent paths. Where two fragments meet, a constant is per site, and is to be multiplied by both coverages. The adsorbate's atoms vibrate harmonically on a rigid slab, with imaginary modes and those under 50 cm⁻¹ raised to that, which understates the entropy of what is loosely bound.", "°C": [200, 300, 400], "forward": {"rev-vdW-DF2_zero_point_change_to_the_top_eV": -0.17, "rev-vdW-DF2_prefactor_over_the_top_at_300_°C_per_s": "4.7e+12", "log10_rate_constant_per_s": {"rev-vdW-DF2": [7.7, 8.6, 9.3], "r²SCAN+rVV10": [7.2, 8.2, 9.0], "optB88-vdW": [6.9, 8.0, 8.7], "RPBE": [7.8, 8.7, 9.4], "range": [0.9, 0.7, 0.7], "range_without_RPBE": [0.8, 0.6, 0.6]}}, "backward": {"rev-vdW-DF2_zero_point_change_to_the_top_eV": -0.02, "rev-vdW-DF2_prefactor_over_the_top_at_300_°C_per_s": "1.1e+13", "log10_rate_constant_per_s": {"rev-vdW-DF2": [5.8, 7.1, 8.1], "r²SCAN+rVV10": [5.1, 6.5, 7.5], "optB88-vdW": [5.9, 7.2, 8.1], "RPBE": [5.8, 7.1, 8.1], "range": [0.8, 0.7, 0.6], "range_without_RPBE": [0.8, 0.7, 0.6]}}}, "in_rev-vdW-DF2": {"apart": {"cyclo[C(CHC)CH(O)CHCHCHCH]*": "C to 4 Ru; C to 1 Ru (×5); C to 2 Ru; O to 2 Ru", "cyclo[C(CHC)CH(O)CHCCHCH]*": "C to 4 Ru; C to 1 Ru (×4); C to 2 Ru (×2); O to 1 Ru", "H*": "H to 3 Ru"}, "along_the_path": {"before": {"eV_against_the_top_on_the_structures_mesh": -0.46, "parting_C9–H10_Å": 1.13, "bonded": "C to 4 Ru; C to 1 Ru (×5); C to 2 Ru; O to 1 Ru"}, "top": {"eV_against_the_top_on_the_structures_mesh": 0.0, "parting_C9–H10_Å": 1.61, "bonded": "C to 4 Ru; C to 1 Ru (×5); C to 2 Ru; H to 1 Ru; O to 1 Ru"}, "after": {"eV_against_the_top_on_the_structures_mesh": -0.62, "parting_C9–H10_Å": 3.27, "bonded": "C to 4 Ru; C to 1 Ru (×5); C to 2 Ru; H to 3 Ru; O to 1 Ru"}}, "at_the_top": {"bonds_to_the_slab_Å": {"C1–Ru(s)": [2.04, 2.14, 2.17, 2.42], "C2–Ru(s)": [2.18], "C4–Ru(s)": [2.15], "C5–Ru(s)": [2.2], "C7–Ru(s)": [2.23], "C9–Ru(s)": [2.1, 2.19], "H10–Ru(s)": [1.68], "C11–Ru(s)": [2.19], "O15–Ru(s)": [1.97]}, "own_bonds_Å": {"C1–C2": 1.45, "C2–C4": 1.46, "C4–C5": 1.49, "C5–C7": 1.45, "C7–C9": 1.47, "C9–C11": 1.43, "C4–C13": 1.54, "C11–C13": 1.53, "C13–O15": 1.42}, "bader_charge_e": -1.56, "bader_charges_e": {"C1": -0.55, "C2": -0.08, "C4": -0.11, "C5": -0.12, "C7": -0.15, "C9": -0.22, "C11": -0.12, "C13": 0.54, "O15": -0.94}, "work_function_eV": {"clean": 5.2, "with_it": 4.53}, "d_band_centre_of_the_bonded_atoms_when_clean_eV": -1.38, "largest_move_of_a_slab_atom_Å": 0.17, "wavenumbers_cm-1": "883i 158 179 196 317 342 349 378 401 436 447 452 454 487 501 530 565 576 664 731 764 792 823 852 874 926 947 968 1042 1110 1116 1167 1203 1214 1247 1280 1293 1312 1338 1741 2833 2856 3009 3011 3016", "structure_Å": "C1 0.00 0.00 0.99; C2 -0.45 0.96 1.98; H3 0.28 1.59 2.51; C4 -1.85 1.35 2.02; C5 -2.95 0.36 1.90; H6 -2.80 -0.61 2.38; C7 -4.32 0.80 1.68; H8 -5.13 0.19 2.14; C9 -4.57 2.24 1.48; H10 -6.09 2.67 1.82; C11 -3.57 3.17 1.88; H12 -3.87 4.19 2.14; C13 -2.22 2.77 2.48; H14 -2.26 2.82 3.60; O15 -1.28 3.75 2.06; Ru(s) 1.45 1.47 -0.27; Ru(s) 1.40 -1.18 -0.18; Ru(s) -1.15 1.50 -0.01; Ru(s) -1.21 -1.35 0.03; Ru(s) -3.43 0.11 -0.24; Ru(s) -3.45 2.89 -0.29; Ru(s) -6.08 2.81 0.14; Ru(s) -1.16 4.19 0.15"}}, "run_times": ["a search for a fragment's poses with the learned potential PET-MAD (71 atoms): 569 s on 16 vCPUs (AMD EPYC).", "a search for a step's saddles with the learned potential PET-MAD (71 atoms): 529 s on 16 vCPUs (Intel Xeon).", "rev-vdW-DF2 search for a saddle and its ends in our DFT code, with the learned potential PET-MAD choosing the steps (71 atoms): 1,325 s on 16 vCPUs (Intel Xeon).", "rev-vdW-DF2 relaxation of a slab in our DFT code (56 atoms): 27 s on 16 vCPUs (AMD EPYC).", "rev-vdW-DF2 single point on a slab in our DFT code, with a search for lower electronic states, 3 runs (56 to 71 atoms): 19 to 466 s each on 16 vCPUs (AMD EPYC, Intel Xeon).", "r²SCAN+rVV10 single point on a slab in our DFT code, with a search for lower electronic states, 2 runs (56 to 71 atoms): 134 to 364 s each on 16 vCPUs (AMD EPYC, Intel Xeon).", "optB88-vdW single point on a slab in our DFT code, with a search for lower electronic states, 2 runs (56 to 71 atoms): 45 to 49 s each on 16 vCPUs (AMD EPYC).", "RPBE single point on a slab in our DFT code, with a search for lower electronic states, 2 runs (56 to 71 atoms): 27 to 65 s each on 16 vCPUs (AMD EPYC, Intel Xeon).", "searches for saddles and their ends with a learned potential, and not DFT (71 atoms): 15 s on one shared H100.", "rev-vdW-DF2 force constants of an adsorbate by finite differences in our DFT code, 3 runs (71 atoms): 235 to 1,339 s each on 16 vCPUs (AMD EPYC, Intel Xeon)."]}